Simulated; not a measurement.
{"formula": "Ca3BiN", "space_group": "Pm-3m", "property": "point defect", "of": {"defect": "Bi on N's site"}, "method": {"name": "DD-RSH-CAM supercell at one k-point, with the atoms held where r²SCAN left them after a search in PBEsol, and corrected for its size", "program": "VASP 6.6.1, with our DFT code for the band gap and the permittivities, our DFT code for the step to the valence-band top, and pydefect 0.10.1 for the correction", "known_error": "This sort of defect wasn't checked systematically, but donors' levels deeper than 0.1 eV were 0.4 eV from measured ones on average, and anion vacancies' 0.2 eV. Any check of this hybrid's levels against measurement, here or in the notes, used r²SCAN's step from the supercell's highest filled level to the valence-band top. None was repeated with the hybrid's own step, which is used here. That step is calculated in our DFT code, and is taken to be the same in VASP."}, "notes": ["An electron that might trap itself beside it wasn't sought. Only the nearest neighbours are listed, so longer bonds may be left out.", "The remaining notes are on the crystal's structure and ground state.", "The ground state's two gaps alone don't show whether spin–orbit coupling has inverted the bands.", "Without spin–orbit coupling, the gap in r²SCAN of a compound of Pb, Bi or Po can be far wider than the real one, as it is in PbTe and Bi₂Te₃.", "With spin–orbit coupling a gap in r²SCAN is usually too narrow, unless the bands are inverted, so it needn't be nearer the real one than the gap without."], "caution": "Some of these results are doubtful; see the notes after them.", "values": {"host_band_gap_eV": 1.08, "stable_charges": [1, 0], "transition_levels": [{"charges": "+1/0", "above_valence_band_eV": 0.0, "below_conduction_band_eV": 1.08}]}, "structure": {"cell": {"a": 4.885}, "sites": [["Ca", "3c", 0, 0.5, 0.5], ["Bi", "1a", 0, 0, 0], ["N", "1b", 0.5, 0.5, 0.5]], "relaxed_in": "r²SCAN", "starting_structure": "a measured one from the Crystallography Open Database"}, "ground_state": {"method": "r²SCAN", "program": "our DFT code", "energy_above_hull_meV_per_atom": 0, "magnetic_order": "none"}, "notes_on_the_results": {"notes": ["Charges from +4 to −2 were calculated, in a supercell of 50 atoms whose images lie 10.9 Å apart. There, at one mean-value k-point, away from Γ, VASP relaxed 20 defect structures with PBEsol, and then, with r²SCAN, the best at each charge that the defect held. A relaxation stops, often at its first step in the second functional, once it is predicted to gain under 4 meV more in the first or 8 meV in the second, and that gain is counted. One that runs out of steps may have up to 50 meV left. The size correction (after Kumagai and Oba) uses a static permittivity of 24.", "VASP then ran DD-RSH-CAM on three of the defect's structures and on the perfect cell, with the atoms held. Those are the states that were stable in r²SCAN or might become so, and the hybrid hasn't tested any other charge. The valence-band top is the perfect cell's highest level, moved by DD-RSH-CAM's own step from its k-point to the true top, and the gap of 1.1 eV is DD-RSH-CAM's by our DFT code. These values leave out spin–orbit coupling, which narrows the ground state's gap by 0.34 eV. The step from the perfect cell's highest filled level to the valence-band top is 0.54 eV, by two DD-RSH-CAM runs in our DFT code on r²SCAN's structures: the perfect supercell at its one k-point, and the crystal's own cell on a k-mesh. Having only one k-point shifts that level, usually downwards through the exact exchange, and counting the step from it cancels that error. DD-RSH-CAM's share of exact exchange falls from 100% at short range to 10% at long range, which is the inverse of the crystal's electronic permittivity, and is half way between at 0.4 Å.", "As the Fermi level rises through the gap, the defect's charge goes from +1 to 0. (+1/0) lies 0.00 eV above the valence-band top and 1.08 eV below the conduction-band bottom. No negative state was found to be stable in the gap.", "Counting from the valence-band top, the study from r²SCAN's energies, in HSE06's gap of 1.1 eV, has (+1/0) at 0.04 eV. That puts (+1/0) 1.01 eV below HSE06's conduction-band bottom. That study's figures are by VASP.", "At a charge of 0, it has 6 Ca at 2.77 Å, where N had 6 Ca at 2.44 Å. At a charge of +1, with one unpaired electron and 42% of the atoms' spin on one Bi, it has 6 Ca at 2.79 Å, where N had 6 Ca at 2.44 Å.", "The level (+1/0) lies so near the valence-band top that the charge +1 may not be stable."]}, "run_times": {"this_property": ["Our DFT code, r²SCAN DFPT permittivity and Born charges with their ground state (5 atoms, 500 k-points, 2,916-point k-mesh for the density and further k-points of its own for the field's response): 71 s on 4 vCPUs (AMD EPYC).", "Our DFT code, RPA@r²SCAN dielectric matrix at one q-point with its ground state (5 atoms, 4 k-points, 1,047 empty bands, 150 eV screening cutoff): 8 s on 16 vCPUs (AMD EPYC).", "Our DFT code, DD-RSH-CAM single point (5 atoms, 128 k-points): 16 s on 16 vCPUs (AMD EPYC).", "Our DFT code, HSE06 single point (5 atoms, 128 k-points): 8 s on 16 vCPUs (AMD EPYC).", "Our DFT code, r²SCAN single point with band energies (5 atoms, 256 k-points, bands at 4 k-points): 8 s on 4 vCPUs (Intel Xeon).", "Our DFT code, r²SCAN DFPT Γ-point phonons, permittivity and Born charges with their ground state (5 atoms, 500 k-points, 2,916-point k-mesh for the density and further k-points of its own for the field's response): 59 s on 4 vCPUs (AMD EPYC 9R45).", "pydefect, finite-size charge corrections, 25 runs: 2 to 3 s each on 4 vCPUs, summing to 54 s.", "Our DFT code, DD-RSH-CAM single point of the perfect supercell for the step to the valence-band top (50 atoms, 1 k-point): 49 s on 16 vCPUs (Intel Xeon).", "Our DFT code, DD-RSH-CAM single point with band edges for the step to the valence-band top (5 atoms, 125 k-points): 19 s on 16 vCPUs (Intel Xeon).", "Its runs, timed or not, include those on the perfect crystal, and the semilocal search for the defect's structures."]}}